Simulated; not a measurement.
{"fragment": "Ti(CH3)2", "formula": "TiC2H6", "face": "C54-TiSi₂(111)", "about": "Part of a network of reactions for the thermal atomic layer deposition of TiSi2 on itself. The slab was cut from the crystal at rev-vdW-DF2's lattice (a = 4.805, b = 8.267, c = 8.541 Å), and is 6.9 Å thick, with its lowest 42% of atoms held and Si outermost. In rev-vdW-DF2 it had the lowest surface energy of 26 endings of 9 low-index faces that aren't polar, each in its smallest cell, at chemical potentials midway between those of the film's equilibria with its two neighbouring solids. In rev-vdW-DF2's tests of this slab with Cl, CO and an adatom, a finer k-mesh than the energies' moved an energy of adsorption by up to 0.01 eV (1.1%), a wider cell (where the site was the same) by 0.006 eV (0.5%), and more held layers by 0.04 eV (3.5%), where the percentages are of those energies' mean size. The film is taken to be this form of the crystal, though it may grow in another, or be amorphous.", "method": "Plane-wave PAW DFT. rev-vdW-DF2 made the structures and vibrations, from starts that learned potentials proposed, and r²SCAN+rVV10, optB88-vdW and RPBE are single points on those structures. optB88-vdW is close kin to rev-vdW-DF2, so their agreement shows little, and RPBE has no dispersion, so it binds large fragments too weakly. A star marks what is adsorbed. Each fragment is alone in its cell on a clean face, where a film that grows is crowded and rough. Energies are electronic, with no zero-point energy unless they say so. The slab is Ti24Si48, with its lowest 30 atoms held, in a cell of 1.36 nm² by 22.5 Å, with a dipole correction. Its k-mesh is 2×2 shifted for structures and 3×3 for energies, which are extrapolated from a Gaussian smearing of 0.2 eV. Each energy had a search for lower electronic states. rev-vdW-DF2's also tested for a magnet, and the other methods have spin only where it found one. Free molecules and solids were relaxed in rev-vdW-DF2 too, in cells and meshes of their own, and each method has one cutoff for them and the slab. Atoms count as bonded within 1.22 times the sum of their covalent radii plus 0.1 Å, and hollows of different stacking aren't told apart. Wavenumbers are with the slab held still, so by the reduced mass the stretch of a bond to one of its atoms is too low, by up to about half where that atom is much the lighter.", "search": "The learned potential PET-MAD relaxed 112 starts, which were made by docking it at random sites. It then tried 64 changes to the lowest. Another learned potential relaxed 144 more starts. DFT relaxed 5 of the proposed structures.", "known_errors": ["Against 9 binding energies of H, O and small molecules on Ru, Rh and Ir, derived from measurements, the mean absolute error was 0.33 eV (29% of the mean size) in rev-vdW-DF2, 0.49 (43%) in r²SCAN+rVV10, 0.33 (29%) in optB88-vdW and 0.29 (25%) in RPBE. In rev-vdW-DF2, all of them were too strong. RPBE's error is mostly that of NH₃ and two alkanes, which it binds too weakly or not at all. In rev-vdW-DF2, 7 differences between them of over 0.2 eV (0.61 on average) were 25% off, and 100% had the right sign. So rev-vdW-DF2 missed our pass mark (0.2 eV and 25%, with differences under 50% off and 85% right in sign). Trends between faces are barely tested. No measured case had a halogen, a precursor or a large ligand, or was on Mo or a compound.", "In all 26 whole reactions that were checked against tabulated enthalpies (of metal halides, carbonyls and RuO₄), all four methods put the way from the gaseous precursor to the film too far uphill, by a mean 1.6 to 1.9 eV a molecule (47% to 57% of the mean size). Their spread doesn't show this error, and how it's shared among the steps is unknown.", "A random 75 early fragments were searched again, about three times as hard and from another seed. In rev-vdW-DF2 that found a state over 0.1 eV lower (3% of a mean formation energy) in 6 of them, by at most 0.8 eV. The larger ones among them had had about 50 to 65 starts on PET-MAD, where later ones have 112."], "first_starts_that_became_something_else_on_PET-MAD": {"Ti(CH3)* + CH3*": 18}, "formation_energy_eV": {"reaction": "Ti(solid) + 2 CH4(g) → Ti(CH3)2* + H2(g)", "rev-vdW-DF2": 0.57, "r²SCAN+rVV10": 0.5, "optB88-vdW": 0.48, "RPBE": 1.18, "range": "0.70 eV, 103% of their mean size (0.09 eV without RPBE)", "signs": "agree"}, "in_rev-vdW-DF2": {"bonded": "Ti to 4 Si and 1 Ti; C to 1 Si", "bonds_to_the_slab_Å": {"Ti1–Si(s)": [2.58, 2.66, 2.66, 2.67], "Ti1–Ti(s)": [2.72], "C2–Si(s)": [1.99]}, "own_bonds_Å": {"Ti1–C2": 2.55, "C2–H3": 1.1, "C2–H4": 1.1, "C2–H5": 1.11, "Ti1–C6": 2.12, "C6–H7": 1.1, "C6–H8": 1.1, "C6–H9": 1.1}, "bader_charge_e": 0.24, "bader_charges_e": {"Ti1": 1.32, "C2": -0.69, "H3": 0.05, "H4": 0.03, "H5": -0.01, "C6": -0.45, "H7": 0.01, "H8": -0.01, "H9": -0.0}, "work_function_eV": {"clean": 4.68, "with_it": 4.5}, "d_band_centre_of_the_bonded_atoms_when_clean_eV": 1.04, "largest_move_of_a_slab_atom_Å": 0.51, "poses_and_their_eV_above_it_on_the_structures_mesh": [["Ti to 4 Si and 1 Ti; C to 1 Si", 0.0], ["Ti to 4 Si and 2 Ti; C to 1 Si (×2)", 0.11], ["Ti to 4 Si and 2 Ti; C to 1 Si", 0.2], ["Ti to 4 Si and 2 Ti", 0.3]], "structure_Å": "Ti1 0.00 0.00 0.85; C2 1.52 1.79 1.84; H3 1.72 2.85 2.06; H4 2.26 1.18 2.38; H5 0.52 1.63 2.28; C6 -0.35 -0.64 2.84; H7 -0.88 -1.60 2.81; H8 -0.99 0.11 3.34; H9 0.58 -0.75 3.42; Ti(s) 0.10 0.25 -1.86; Si(s) 1.76 1.73 -0.14; Si(s) -0.98 -2.02 -0.56; Si(s) -1.78 1.70 0.06; Si(s) 1.35 -2.16 0.04"}, "run_times": ["a search for a fragment's poses with the learned potential PET-MAD (81 atoms): 482 s on 16 vCPUs (AMD EPYC).", "relaxations with a learned potential, and not DFT (81 atoms): 28 s on one shared H100.", "rev-vdW-DF2 relaxation of a slab, 6 runs (72 to 81 atoms): 25 to 1,737 s each on 16 vCPUs (AMD EPYC, Intel Xeon).", "rev-vdW-DF2 single point on a slab, with a search for lower electronic states, 3 runs (72 to 81 atoms): 15 to 176 s each on 16 vCPUs (AMD EPYC).", "r²SCAN+rVV10 single point on a slab, with a search for lower electronic states, 2 runs (72 to 81 atoms): 68 to 99 s each on 16 vCPUs (AMD EPYC).", "optB88-vdW single point on a slab, with a search for lower electronic states, 2 runs (72 to 81 atoms): 23 to 151 s each on 16 vCPUs (AMD EPYC, Intel Xeon).", "RPBE single point on a slab, with a search for lower electronic states, 2 runs (72 to 81 atoms): 31 to 123 s each on 16 vCPUs (AMD EPYC, Intel Xeon).", "rev-vdW-DF2 force constants of an adsorbate by finite differences in the DFT code, 2 runs (81 atoms): 242 to 1,862 s each on 16 vCPUs (AMD EPYC, Intel Xeon)."]}